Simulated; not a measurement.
{"what": "Modifying a surface, as before an etch: added O, on bare W(110)", "coverage": "12 O atoms in the cell, which is 14.2 per nm², or 1 for each (1×1) cell of the unreconstructed face", "series": "The coverage changes, through 1, 3, 4, 6, 9, 12, 18 and 24 in the cell.", "method": "Plane-wave PAW DFT in our DFT code, with a smooth cutoff centred on 570 eV, a shifted 4×4 mesh, a dipole correction, and Gaussian smearing of 0.2 eV, extrapolated to zero. Slabs and gases were relaxed in r²SCAN+rVV10. RPBE and rev-vdW-DF2 are single points on the r²SCAN+rVV10 structures and lattice, and of those only rev-vdW-DF2 has dispersion. The cell keeps the untreated lattice, so a modified layer can be strained. Energies have no zero-point, thermal or spin–orbit terms, and none is a barrier. Each slab's energy had a search for lower electronic states, spin-polarised ones included. Each gas is the lowest of a few shapes, in each functional's own lowest spin, which needn't be the measured ground state.", "starting_surface": "W₆₀, over 84.8 Å². The slab was cut from the bulk crystal, with 5 atomic layers. The lowest 2 are held at the bulk's places.", "search": "Basin hopping with short anneals, on the learned potentials PET-MAD-XS and PET-MAD-S (1.6), which have no spin, tried 25,425 structures, with the added atoms on the surface, in its bonds and beneath it. The lowest structures at a lower coverage (repeated at other sites) and with other added elements were also tried here, first on a learned potential. The surface's own atoms could move, but none was added or lost. A structure didn't count if a molecule had come off, if two like added atoms had bonded, if one lay among the held atoms, or if it stood over 6 Å above the starting top. DFT calculated 16 of them and relaxed 3, with PET-MAD-S choosing the optimiser's steps. DFT ranked them without spin, apart from the few that had a search for lower states. The lowest in this cell needn't be the real surface's form, nor one that it can reach.", "known_errors": "This kind's check against measurements passed for structures, and missed for energies and levels. In r²SCAN+rVV10, 25 bond lengths of adatoms on metals, Si and Ge were off by a mean 1.3% (0.03 Å), and the commonest site was right in all 30 layers, though for I on Ni(100) the lowest structure was a rebuilt one, and not the measured overlayer. It overbound H, O, Cl and I on metals by a mean 12% of the bond to the free atom (0.41 eV in 14 cases, against a mark of 8%), and by 28% in the four with a halogen. On those 14, rev-vdW-DF2 erred by 12% and RPBE by 5%. They take the lowest calculated coverage, which can be below the measured one. In r²SCAN+rVV10, eight changes of a work function, ionisation energy or electron affinity were off by a mean 38% (0.51 eV, against a mark of 25%), and 11 of 12 measured signs were right. The largest error was 87% (2.6 eV), for O on diamond, where the search found a rebuilt layer that the real surface needn't have. Against nine measured enthalpies of reactions among main-group gases, the bare electronic energies were off by a mean 2% (0.16 eV) in r²SCAN+rVV10, 8% in RPBE, 5% in rev-vdW-DF2 and 2% in HSE06. Against four of tungsten's fluorides, which also lack spin–orbit coupling, r²SCAN+rVV10 overbound by a mean 7% (0.9 eV). Removal energies haven't been checked against measurements, and aren't etch rates. They can jump by several eV between coverages, with how well the hole heals. Of about 1,600 whose remaining atoms another calculation also reached, a fifth were over 10% lower with the rest in its lowest known form. RPBE's removal energies can be far below the others'. In one test each on Si, TiN and HfO₂, relaxing the slabs in RPBE at its own volume raised them by 1, 5 and 19% (up to 0.65 eV), which closed under a fifth of that difference. A second search, twice as hard and from another seed, ended over 0.05 eV a cell above or below the first in 3 of 78 plain overlayers, and in 33 of 76 rebuilt layers. Those 33 differed by a median 3% of the mean reaction energy (0.04 eV), and four by over 10%. On the same structures and one k-point, VASP differed from our DFT code by a mean 0.7% in both 173 reaction energies (0.01 eV) and 100 removal energies (0.03 eV).", "lowest_structure_in_r²SCAN+rVV10": "The added atoms lie on the surface, and break none of its back bonds.", "reaction_energies_eV (negative is downhill)": [{"reaction": "1/2 O₂(g) → O(surface)", "mean_from_the_starting_surface": {"r²SCAN+rVV10": -4.24, "RPBE": -3.54, "rev-vdW-DF2": -4.06}, "methods_on_its_sign": "they agree", "mean_from_9_to_12_in_the_cell": {"r²SCAN+rVV10": -3.78, "RPBE": -3.09, "rev-vdW-DF2": -3.62}}, {"reaction": "O(g) → O(surface)", "mean_from_the_starting_surface": {"r²SCAN+rVV10": -7.07, "RPBE": -6.43, "rev-vdW-DF2": -7.14}, "methods_on_its_sign": "they agree"}, {"reaction": "H₂O(g) → O(surface) + H₂(g)", "mean_from_the_starting_surface": {"r²SCAN+rVV10": -1.76, "RPBE": -1.18, "rev-vdW-DF2": -1.64}, "methods_on_its_sign": "they agree"}], "taking_off_an_atom": {"about": "The energy to take one atom of the surface into the gas, alone or with ligands from within 5 Å. PET-MAD-S ranked up to 12 unlike atoms that have enough within that reach, mostly with only their own and the nearest others, and DFT relaxed what the easiest of those left behind. That had no further search, so each value is an upper bound on its reaction's energy in this cell. A lone atom was taken from a modified site. Bonds and moves are net changes, since a like atom can drop into the hole. Only these products were tried.", "from_this_surface": [{"leaves_as": "W(g)", "its_unpaired_electrons_in_r²SCAN+rVV10": 6, "energy_eV": {"r²SCAN+rVV10": 11.26, "RPBE": 9.96, "rev-vdW-DF2": 11.33}, "methods_on_the_sign": "they agree", "bonds_cut": {"W–W": 6, "W–O": 3}, "net_bonds_gained_by_the_rest": {"W–O": 1, "W–W": -1}, "atoms_tried": 1, "largest_move_of_the_rest_Å": 0.58}, {"leaves_as": "WO₂(g)", "its_unpaired_electrons_in_r²SCAN+rVV10": 2, "energy_eV": {"r²SCAN+rVV10": 10.09, "RPBE": 7.38, "rev-vdW-DF2": 9.06}, "methods_on_the_sign": "they agree", "bonds_cut": {"W–W": 6, "W–O": 5}, "its_ligands": "It had 2 of its 2 ligands already.", "atoms_tried": 1, "largest_move_of_the_rest_Å": 0.22}, {"leaves_as": "WO₃(g)", "its_unpaired_electrons_in_r²SCAN+rVV10": 0, "energy_eV": {"r²SCAN+rVV10": 10.09, "RPBE": 6.94, "rev-vdW-DF2": 8.97}, "methods_on_the_sign": "they agree", "bonds_cut": {"W–W": 6, "W–O": 6}, "its_ligands": "It had 3 of its 3 ligands already.", "atoms_tried": 1, "largest_move_of_the_rest_Å": 0.33, "with_the_rest_in_its_lowest_known_form": {"about": "Another calculation reached a lower structure of the remaining atoms, by taking W off the surface with added O (9 in the cell). Getting there from this one may take several hops, which weren't calculated.", "energy_eV": {"r²SCAN+rVV10": 9.67, "RPBE": 6.41, "rev-vdW-DF2": 8.59}}}], "from_the_starting_surface": [{"leaves_as": "W(g)", "its_unpaired_electrons_in_r²SCAN+rVV10": 6, "energy_eV": {"r²SCAN+rVV10": 10.45, "RPBE": 9.5, "rev-vdW-DF2": 10.59}, "methods_on_the_sign": "they agree", "bonds_cut": {"W–W": 6}, "atoms_tried": 1, "largest_move_of_the_rest_Å": 0.06}]}, "the_modified_layer": {"about": "All in r²SCAN+rVV10, as means over each group. For the surface's own atoms, two numbers are the values before and after the modification. Bonds are judged by distance. A back bond joins two of the starting surface's atoms, other than H and terminal groups, and counts as broken once it's 25% longer or another atom has gone into it. ICOHP (more negative for a stronger covalent bond, and not a bond energy) and the bond order ICOBI come from our DFT code's own, still provisional projection, and compare only between bonds of the same elements. Bader's charges are left out where their basins are in doubt. Löwdin's depend on the projection, and show only trends.", "added_atoms": [{"atoms": "12 O, bonded to 3 W", "height_over_those_Å": 1.19, "Bader_charge_e": -1.07, "Löwdin_charge_e": -0.61, "O–W": {"length_Å": 2.049, "range_Å": [2.0, 2.07], "ICOHP_eV": -4.1, "ICOBI": 0.51}}], "lowest_and_highest_added_atom_over_the_starting_top_Å": [1.27, 1.27], "mean_distance_to_the_nearest_like_added_atom_Å": {"O": 2.74}, "the_surface's_atoms": [{"atoms": "12 W, bonded to 3 O of the added atoms", "rise_Å": 0.08, "Bader_charge_e": [-0.07, 1.05], "change_of_Löwdin_charge_e": 0.67, "back_bonds_an_atom": {"before": 6.0, "kept": 6.0}, "kept_back_bonds": {"to": "W", "length_Å": [2.717, 2.739], "ICOHP_eV": [-2.6, -2.09], "ICOBI": [0.621, 0.456]}}], "broken_back_bonds_in_the_cell": 0}, "levels_eV": {"work_function_before_and_after": {"r²SCAN+rVV10": [4.93, 6.47], "RPBE": [4.64, 6.05], "rev-vdW-DF2": [5.0, 6.5]}, "its_change": {"r²SCAN+rVV10": 1.53, "RPBE": 1.41, "rev-vdW-DF2": 1.5}}, "other_structures": {"others_that_r²SCAN+rVV10_relaxed_to_within_0.01_to_0.2_eV_a_cell": 0, "some_with_other_sites_or_bonds (which needn't be the next lowest)": [{"r²SCAN+rVV10_energy_above_this_one_eV_a_cell": 2.75, "added_atoms": "9 O bonded to 3 W; 1 O bonded to 1 W; 1 O bonded to 3 W, with at least one of those over 0.6 Å above it; 1 O bonded to 4 W, with at least one of those over 0.6 Å above it. Broken bonds of the surface's own: 4."}]}, "structure": {"about": "Relaxed in r²SCAN+rVV10, in Cartesian Å, and without its 36 deepest atoms.", "cell": [[10.485, 0.0, 0.0], [-3.813, 8.088, 0.0], [0.0, 0.0, 28.0]], "added": ["O 0.26 3.16 12.15", "O 5.50 3.16 12.15", "O 5.02 0.46 12.15", "O -1.65 7.20 12.15", "O 2.64 1.81 12.15", "O 10.27 0.46 12.15", "O 5.98 5.86 12.15", "O 3.59 7.20 12.15", "O 3.12 4.51 12.15", "O 7.88 1.81 12.15", "O 0.73 5.86 12.15", "O 8.36 4.51 12.15"], "others": ["W 5.29 7.31 10.96", "W 7.20 3.27 10.96", "W 1.48 0.57 10.96", "W 9.58 1.92 10.96", "W 7.67 5.96 10.96", "W -0.43 4.61 10.96", "W 0.05 7.31 10.96", "W 4.34 1.92 10.96", "W 1.95 3.27 10.96", "W 2.43 5.96 10.96", "W 6.72 0.57 10.96", "W 4.81 4.61 10.96", "W 3.83 6.71 8.72", "W 8.12 1.32 8.72", "W 5.73 2.67 8.72", "W 6.21 5.36 8.72", "W -3.80 8.06 8.72", "W -1.89 4.01 8.72", "W -1.42 6.71 8.72", "W 2.87 1.32 8.72", "W 0.49 2.67 8.72", "W 0.97 5.36 8.72", "W 1.44 8.06 8.72", "W 3.35 4.01 8.72"]}, "run_times": ["r²SCAN+rVV10 relaxation of the starting surface in our DFT code, with other functionals' single points (60 atoms): 1,754 s on 16 vCPUs (AMD EPYC).", "r²SCAN+rVV10 relaxations of a gas in our DFT code, with other functionals' single points, 7 runs (1 to 4 atoms): 29 to 800 s each on 8 vCPUs (AMD EPYC, Intel Xeon).", "relaxations with the treatment undone, on the learned potential PET-MAD-S (1.6): 39 s on 32 vCPUs (Intel Xeon).", "r²SCAN+rVV10 relaxations of the surfaces that products leave behind, in our DFT code, with other functionals' single points, 2 runs (59 to 69 atoms): 633 to 4,523 s each on 32 vCPUs (AMD EPYC).", "basin hopping on the learned potentials PET-MAD-XS and PET-MAD-S (1.6), 2 runs (72 atoms): 1,776 to 1,953 s each on 16 vCPUs (AMD EPYC).", "r²SCAN+rVV10 relaxations of a coverage's candidates in our DFT code, with other functionals' single points (72 atoms): 3,504 s on 32 vCPUs (Intel Xeon).", "relaxations with a learned potential, and not DFT, 3 runs (72 atoms): 1 to 2 s each on one shared H100."]}